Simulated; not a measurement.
{"formula": "Ba3Au4Si4", "space_group": "C2/m", "property": "Bader charges", "method": {"name": "r²SCAN, with Bader's analysis of the density", "program": "our DFT code", "known_error": "In our tests on over 100 crystals, our DFT code's and VASP's mean charges of an element differed by 0.01 e in the median, and by about 0.3 e at most, in perchlorates, where our DFT code's match a calculation with all the electrons."}, "notes": ["Sites are numbered by element in the order of the structure's list, and are given only where an element's atoms differ by 0.05 e or more.", "A Bader charge is not an oxidation state: in a salt it's usually smaller, and in an alloy it also counts how the atoms share the space.", "Our own script averages the atoms' charges, and gives any maximum of the density on a bond between two like atoms of a non-metal or metalloid to those atoms.", "Electrons between the atoms, as in an electride, count as an atom's unless the density has a maximum there.", "The values leave out spin–orbit coupling."], "structure": {"cell": {"a": 25.471, "b": 4.461, "c": 4.812, "beta": 100.89}, "sites": [["Ba", "2a", 0, 0, 0], ["Ba", "4i", 0.352, 0, 0.8501], ["Au", "4i", 0.098, 0, 0.594], ["Au", "4i", 0.2514, 0, 0.2239], ["Si", "4i", 0.2001, 0, 0.6792], ["Si", "4i", 0.4525, 0, 0.4497]], "relaxed_in": "r²SCAN", "starting_structure": "a calculated one from the Alexandria database"}, "values": {"mean_charges_e": {"Ba": 1.3, "Au": -0.94, "Si": -0.03}, "charges_of_unlike_sites_e": {"Au1": -1.07, "Au2": -0.82, "Si1": 0.29, "Si2": -0.36}, "mean_basin_volumes_Å3": {"Ba": 25.9, "Au": 27.0, "Si": 20.7}}, "ground_state": {"method": "r²SCAN", "program": "our DFT code", "energy_above_hull_meV_per_atom": 55, "magnetic_order": "none"}, "run_times": {"this_property": ["Our DFT code, r²SCAN single point with Bader charges (11 atoms, 400 k-points): 10 s on 16 vCPUs (AMD EPYC)."]}}